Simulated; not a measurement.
{"formula": "In3GaAs4", "space_group": "P-43m", "property": "Seebeck coefficient against doping and temperature", "of": {"carriers": "holes"}, "method": {"name": "Boltzmann equation at a constant relaxation time, on HSE06's bands with spin–orbit coupling, as our own script fitted them to its levels and r²SCAN's", "program": "The DFT code and BoltzTraP2 26.3.1", "known_error": "In our tests on 16 doped crystals with gaps under 1 eV in r²SCAN, it missed 66 measured coefficients by 20 μV/K in the median, and nine in ten by under 70."}, "notes": ["BoltzTraP2 interpolated the bands from 106 k-points that symmetry leaves distinct, and misses further points near the edges by about 1 meV.", "The undoped values hang on the gap, and the coefficient above all on the assumption that electrons and holes have the same relaxation time. At 300 and 600 K they hold only for a perfect crystal, since a real one's defects can outnumber so few carriers. At 300 K the coefficient can be tens of μV/K off, since the sums count no state over 18 kT from the Fermi level.", "Each mass is that of one parabolic band with as many holes and the same conductivity or Seebeck coefficient. Those are of the holes alone, and count the undoped crystal's own among them.", "While one sign of carrier conducts, the coefficient depends on how the relaxation time changes with energy, and not on its length. The second set of values has scattering in proportion to the density of states, which in doped crystals missed measurements by more, nearly always falling short, and sometimes had the wrong sign.", "Doping only moves the Fermi level in the static crystal's bands, which is crude at 10²¹ per cm³. Phonon drag and polarons are left out, and whether the crystal can be so doped or so heated isn't calculated."], "caution": "The crystal's structure or ground state is in some doubt; see the notes after the results.", "structure": {"cell": {"a": 5.973}, "sites": [["In", "3c", 0, 0.5, 0.5], ["Ga", "1a", 0, 0, 0], ["As", "4e", 0.2395, 0.2395, 0.2395]], "relaxed_in": "r²SCAN+rVV10", "starting_structure": "an ordered model of a disordered alloy, made by putting other elements into a structure from the Materials Project or the Crystallography Open Database and relaxing it with the learned potential PET-OMat"}, "values": {"net_doping_per_cm3": [1e+18, 1e+19, 1e+20, 1e+21], "seebeck_coefficient_microvolt_per_K": {"300 K": [448, 256, 101, 38], "600 K": [523, 359, 182, 74], "900 K": [22, 408, 243, 107]}, "seebeck_coefficient_with_scattering_by_density_of_states_microvolt_per_K": {"300 K": [389, 200, 57, 17], "600 K": [-272, 265, 116, 33], "900 K": [-287, -192, 149, 51]}, "conductivity_over_relaxation_time_1e18_per_ohm_m_s": {"300 K": [0.06, 0.59, 5.6, 50], "600 K": [0.058, 0.56, 5.4, 49], "900 K": [0.16, 0.55, 5.2, 49]}, "undoped_seebeck_coefficient_microvolt_per_K": {"300 K": -654, "600 K": -314, "900 K": -203}, "undoped_seebeck_coefficient_with_scattering_by_density_of_states_microvolt_per_K": {"300 K": -749, "600 K": -349, "900 K": -220}, "undoped_conductivity_over_relaxation_time_1e18_per_ohm_m_s": {"300 K": 0.00012, "600 K": 0.032, "900 K": 0.25}, "undoped_carriers_of_each_sign_per_cm3": {"300 K": 150000000000000.0, "600 K": 4.9e+16, "900 K": 4.6e+17}, "fermi_level_below_the_valence_band_top_eV": {"300 K": [-0.07, 0.0, 0.1, 0.37], "600 K": [-0.2, -0.07, 0.07, 0.36], "900 K": [-0.34, -0.17, 0.03, 0.34]}, "conductivity_mass_in_electron_masses": {"300 K": [0.47, 0.47, 0.5, 0.57], "600 K": [0.5, 0.5, 0.52, 0.57], "900 K": [0.53, 0.53, 0.54, 0.58]}, "seebeck_mass_in_electron_masses": {"300 K": [0.7, 0.71, 0.79, 1.3], "600 K": [0.81, 0.82, 0.88, 1.3], "900 K": [0.93, 0.94, 0.99, 1.3]}, "highest_power_factor_over_relaxation_time_1e10_W_per_m_K2_s": {"300 K": 7.3, "600 K": 27, "900 K": 56}, "doping_at_that_power_factor_per_cm3": {"300 K": 1e+21, "600 K": 1e+21, "900 K": 1e+21}, "seebeck_coefficient_at_that_power_factor_microvolt_per_K": {"300 K": 38, "600 K": 74, "900 K": 107}, "with_a_coefficient_of_at_least_100_microvolt_per_K": {"highest_power_factor_over_relaxation_time_1e10_W_per_m_K2_s": {"300 K": 5.7, "600 K": 24}, "doping_at_that_power_factor_per_cm3": {"300 K": 1e+20, "600 K": 5e+20}, "seebeck_coefficient_at_that_power_factor_microvolt_per_K": {"300 K": 103, "600 K": 100}}, "gap_of_these_bands_eV": 0.48}, "ground_state": {"method": "r²SCAN+rVV10", "program": "dft", "energy_above_hull_meV_per_atom": 15, "magnetic_order": "none"}, "notes_on_the_results": {"notes": ["The bands are r²SCAN's, corrected by a fit to HSE06's own levels at 34 k-points. Near the edges the fit misses a point that is left out of it by about 1 meV, on average.", "The bands have a gap of 0.48 eV, against a gap of 0.18 eV in r²SCAN with spin–orbit coupling. HSE06 was made self-consistent on a thin k-mesh, which can widen a narrow gap by about 0.05 eV.", "Within 0.3 eV of their top, the valence bands have maxima at Γ (one valley, shared by 2 bands).", "The undoped crystal's own electrons and holes change the coefficient by 10 μV/K or more up to 10¹⁸ per cm³ at 600 K and up to 10¹⁹ at 900 K, and the second set's often at heavier doping and lower temperature too. Those values hang on the gap, and on giving electrons and holes the same relaxation time.", "The highest power factor is sought among the dopings of 10¹⁷ to 10²¹ per cm³ that give the coefficient the carriers' own sign, and leave the Fermi level within 0.5 eV of the gap. At 300, 600 and 900 K it is still rising at one of those limits. At 300 and 600 K its coefficient is under 100 μV/K in size, so the carriers' own conduction of heat would leave a poor thermoelectric.", "The remaining notes are on the crystal's structure and ground state.", "In r²SCAN+rVV10, a gap as narrow as this crystal's is often half the real one, or less."]}, "run_times": {"this_property": ["r²SCAN single point, 2 runs (8 atoms): 9 s (54 k-points) and 15 s (256 k-points) on 4 vCPUs (Intel Xeon).", "r²SCAN single point with band energies, 3 runs (8 atoms, 108 k-points): from 10 s (bands at 3 k-points) to 16 s (bands at 51 k-points) on 4 vCPUs, summing to 38 s.", "r²SCAN+SOC single point with band energies, 3 runs (8 atoms, 5×5×5 k-mesh): from 11 s (bands at 19 k-points) to 27 s (bands at 59 k-points) on 16 vCPUs, summing to 58 s.", "r²SCAN+SOC single point with band energies, 3 runs (8 atoms, 5×5×5 k-mesh): from 17 s to 18 s (both of those: bands at 4 k-points) on 4 vCPUs (AMD EPYC), summing to 53 s.", "Gaussian-process model of a hybrid's correction to the bands, 3 runs: 1 to 2 s each on 4 vCPUs (AMD EPYC), summing to 5 s.", "HSE06+SOC single point with band energies, 2 runs (8 atoms, 3×3×3 k-mesh, light settings): 3.2 min (bands at 18 k-points) and 3.4 min (bands at 12 k-points) on 16 vCPUs (AMD EPYC).", "BoltzTraP2, band interpolation and Boltzmann transport (8 atoms, 16 bands, 106 irreducible k-points): 10 s on 4 vCPUs (AMD EPYC).", "BoltzTraP2, band interpolation and search for valleys (8 atoms, 16 bands, 106 irreducible k-points): 7 s on 4 vCPUs (AMD EPYC).", "Together these used 2.2 vCPU-hours."]}}